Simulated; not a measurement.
{"material": "amorphous Si₆₅La₃₀B₅ oxide", "nominal_atomic_percent": {"B": 1.77, "La": 10.62, "O": 64.6, "Si": 23.01}, "how_its_cells_were_made": "The learned potential PET-MAD-S 1.6 cooled 6 melts of about 98 atoms (starting temperature 4000 to 4400 K) at 110 to 120 K/ps, with its pressure corrected to DFT's, to 45% of their starting temperature, and then to 300 K in a few ps. VASP, in r²SCAN+rVV10 without spin, then relaxed each glass's atoms and volume at 0 K. Springs kept the hot anions from pairing. So fast a quench leaves more disorder than a real glass has, and the composition may really crystallise or unmix.", "cell": "Number 2 of 6. One cell's values scatter about the glass's.", "atoms_in_the_cell": {"B": 1, "La": 11, "O": 64, "Si": 23}, "structure": {"method": "A learned potential's quench, last relaxed in r²SCAN+rVV10 by our DFT code.", "cubic_cell_side_angstrom": 11.231, "positions_angstrom": {"B": [[10.18, 3.08, 4.24]], "La": [[5.1, 8.33, 3.79], [7.35, 2.43, 6.44], [4.61, 8.04, 11.12], [4.24, 4.16, 5.88], [4.41, 1.07, 8.46], [6.88, 9.51, 7.41], [0.52, 8.02, 10.82], [8.67, 9.93, 1.22], [6.46, 4.37, 9.38], [9.74, 4.76, 8.63], [0.48, 1.23, 1.41]], "O": [[5.27, 1.01, 1.38], [6.11, 3.45, 1.5], [4.86, 9.59, 1.67], [5.99, 5.73, 0.17], [5.48, 3.4, 7.64], [2.34, 9.21, 0.03], [7.99, 0.36, 10.94], [1.36, 0.5, 10.69], [2.8, 0.07, 1.45], [2.75, 6.91, 10.02], [3.67, 7.05, 1.96], [10.41, 9.96, 10.67], [0.6, 8.42, 5.99], [10.86, 3.68, 0.77], [7.32, 9.86, 3.06], [10.81, 4.12, 4.85], [11.13, 10.93, 5.69], [2.96, 4.8, 3.14], [7.58, 8.21, 0.2], [6.86, 0.71, 8.39], [8.7, 8.88, 9.08], [6.13, 10.04, 5.3], [10.91, 5.84, 10.58], [10.29, 0.06, 3.07], [3.54, 3.01, 1.21], [3.99, 10.9, 10.29], [10.29, 5.69, 2.38], [2.12, 10.17, 7.08], [6.57, 1.09, 4.08], [8.23, 5.8, 4.8], [8.26, 6.27, 9.55], [8.31, 2.67, 9.46], [2.64, 2.45, 8.15], [2.15, 3.38, 5.42], [0.88, 6.86, 8.16], [1.73, 5.41, 0.93], [6.46, 3.86, 4.81], [1.23, 6.91, 3.01], [1.57, 2.51, 2.81], [1.23, 3.87, 9.95], [10.58, 8.23, 1.66], [9.98, 1.94, 4.97], [4.86, 1.56, 5.93], [8.07, 4.3, 7.37], [10.08, 6.48, 6.59], [2.84, 5.08, 8.11], [5.2, 2.57, 10.39], [11.01, 9.67, 8.1], [9.31, 0.28, 8.69], [4.6, 9.94, 7.57], [5.52, 6.27, 5.06], [8.14, 8.18, 5.99], [0.55, 3.96, 7.41], [8.56, 11.09, 5.17], [3.57, 8.83, 5.25], [6.24, 7.96, 9.2], [8.31, 4.59, 1.06], [4.26, 0.01, 3.61], [4.2, 2.61, 3.7], [10.07, 7.54, 4.19], [6.61, 5.73, 2.79], [1.27, 5.85, 5.75], [3.27, 7.67, 7.51], [9.65, 3.18, 2.97]], "Si": [[5.04, 2.49, 0.75], [8.05, 1.07, 9.5], [1.86, 3.75, 8.45], [2.51, 6.65, 8.48], [3.43, 9.18, 6.8], [6.71, 5.39, 4.4], [4.94, 1.29, 4.36], [0.91, 4.24, 5.77], [0.64, 4.74, 11.2], [0.58, 9.88, 6.7], [6.71, 4.95, 1.37], [10.05, 0.31, 4.63], [7.16, 10.79, 4.34], [9.85, 10.08, 9.17], [2.61, 10.8, 11.07], [0.42, 6.95, 6.57], [2.44, 6.09, 2.27], [3.0, 3.2, 2.74], [4.34, 11.07, 1.98], [9.71, 4.34, 1.81], [10.85, 7.15, 2.82], [7.7, 7.74, 9.9], [9.05, 7.06, 5.38]]}}, "density": {"method": "The volume that VASP's r²SCAN+rVV10 gave after the learned potential's quench.", "known_error": "It was 4% from the measured density (root mean square) in 45 oxide glasses and dense films.", "g_per_cm3": 3.76}, "thermal_conductivity": {"method": "Calculated by the harmonic theory of Allen and Feldman, in r²SCAN+rVV10 without spin, by our plane-wave PAW DFT code. That relaxed the cell's atoms again at its volume, to 0.003 eV/Å, and found its force constants by perturbation theory, at 500 eV and Γ. They were interpolated to 4×4×4 wavevectors, with the long-ranged forces of the Born charges. A mode's diffusivity sums its couplings to the others by the heat flux, and we gave that sum's delta function a Gaussian's standard deviation of 1.3 meV, which is four spacings of the lower half of the modes. The modes have Bose–Einstein statistics, and the structure is frozen at every temperature. Anharmonicity, the long free paths of sound waves, any electrons' heat and a film's interfaces are left out.", "known_error": "It usually reads low, and it failed its check on films. For about 55 bulk oxide glasses at room temperature, it gave a median 0.8 of the measured value, and 0.65 to 1.1 for eight in ten. About a quarter of those were measured as diffusivities, which we multiplied by our own heat capacities. For 19 oxide and nitride films the median was 0.8 too, but that range was 0.5 to 1.6, and it predicted the changes between one laboratory's films no better than assuming none. In–Zn and In–Ga–Zn oxides read 0.45 to 0.75, and no oxide of Hf or Zr could be checked. Other temperatures are nearly unchecked, and the cold values can be much lower still, as Si₃N₄'s was at 100 K.", "at_300_k_w_per_m_k": 0.629, "along_x_y_and_z_at_300_k_w_per_m_k": [0.645, 0.601, 0.639], "by_temperature_w_per_m_k": {"100 K": 0.341, "150 K": 0.451, "200 K": 0.529, "250 K": 0.586, "300 K": 0.629, "400 K": 0.688, "500 K": 0.725, "600 K": 0.749}}, "dielectric_response": {"method": "Perturbation theory in r²SCAN+rVV10 by our DFT code, on a shifted 2×2×2 mesh, with the ions' part from the harmonic modes at Γ. One soft mode can dominate that part in a cell.", "known_error": "These weren't themselves checked against measurements. In 356 oxide cells both constants were a median 2% above those of a method in VASP, whose static constant erred by about 25% against measured oxides. That one was 1.6 to 1.8 times too high for five of nine films with much La or Zr, and only 0.4 to 0.6 of the four highest measured constants, those of Nb₂O₅, SrTa₂O₆, LaLuO₃ and a bismuth borate.", "electronic_dielectric_constant": 2.85, "static_dielectric_constant": 9.67, "mean_born_charges_e": {"B": 2.36, "La": 3.93, "O": -1.89, "Si": 3.28}}, "run_times": ["r²SCAN+rVV10 relaxation, perturbation theory with a field and Allen–Feldman sums in our DFT code (99 atoms): 528 s on 16 vCPUs (AMD EPYC)."]}